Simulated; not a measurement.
{"material": "AlN with Mg on 25% of the cation sites and Hf on 25% of the cation sites, with the dopants in quasi-random arrangement 3, stress-free", "wanted": "its permittivity, stiffness and piezoelectric constants", "series": ["AlN with 12 Mg on cation sites and 12 Hf on cation sites, in a cell of 48 formula units, stress-free: the dopants' arrangement changes", "AlN with n Mg on cation sites and n Hf on cation sites, in a cell of 48 formula units, with the dopants in quasi-random arrangement 3, stress-free: the number n changes"], "method": "Plane-wave PAW DFT in our DFT code, at 0 K, in a neutral periodic cell of 48 formula units, Al24Mg12Hf12N48, with a smooth cutoff centred at 570 eV (510 in HSE06). Structures were searched with the learned potential PET-MAD, and relaxed on the forces of r²SCAN+rVV10. The cations are in one fixed quasi-random arrangement. The cell's a and c are relaxed, and it keeps its hexagonal shape. Values in r²SCAN, PBEsol, LDA and HSE06 are each relaxed again in that functional, on its own lattice. Gaps are between the last filled and the first empty level on four k-points that include Γ, after a search for lower electronic states. Optical permittivities and Born charges are by perturbation theory, on k-points that our DFT code refines. The ions' harmonic response, the stiffness and the Berry phases are by finite differences on the k-point (¼, ¼, ¼), and in HSE06 on those four points.", "definitions": "Permittivities are relative and at fixed strain, stiffnesses are at fixed field, and piezoelectric constants are the proper ones. All are those of one domain, with no part from moving walls, hopping defects or a change of phase. Axis 3 is c, from a cation to the anion that it bonds along c, and the tensors are averaged about it. d33f = e33/C33 and e31f = e31 − e33·C13/C33 are a clamped film's, kt² = e33²/(e33² + ε₀·ε33·C33), and the sound speed is the longitudinal one at open circuit. The effective polar frequency is that at which one vibration with all the Born charges' strength would give the ions' part of the permittivity. The shifts are means along axis 3, for a field or a strain along it, and linearity is tested only there. Coordinations are Hoppe's effective ones.", "known_errors": ["Mean errors of r²SCAN+rVV10 against measurements at room temperature, with marks that were set beforehand: undoped wurtzites' stiffness, 5% on 15 values (mark 10%); undoped wurtzites' piezoelectric constants, 17% on 6 values (mark 20%); undoped wurtzites' static permittivity, 8% on 5 values (mark 15%); AlScN's stiffness, 5% on 14 values (mark 10%) and 8% on 6 changes with doping (mark 50%); AlScN's piezoelectric constants e, 10% on 11 values (mark 20%) and 22% on 2 changes with doping (mark 50%); AlScN's piezoelectric constants d, 13% on 7 values (mark 30%); d33 in wurtzite alloys other than AlScN, 57% on 4 values (mark 30%), which misses; their gain in d33, 37% on 6 changes with doping (mark 50%); AlN alloys' coupling, 36% on 7 values (mark 30%) and 65% on 2 changes with doping (mark 50%), which misses; AlN alloys' sound speed, 6% on 5 values (mark 7%) and 20% on 3 changes with doping (mark 50%); AlN alloys' static permittivity, 19% on 8 values (mark 20%); wurtzites' optical permittivity, 12% on 11 values (mark 10%) and 37% on 5 changes with doping (mark 50%), which misses.", "For AlN and its alloys alone, the sizes were off by these amounts: static permittivity −35 to +15% (9 values); constants e −13 to +24% (14 values); constants d −22 to +28% (9 values); coupling −4 to +94% (7 values); stiffness −16 to +14% (19 values); optical permittivity −6 to −3% (3 values).", "Most alloys' measured values are films' or resonators', and laboratories differ by up to about half, so that error may not all be the method's. Strained films, GaN's piezoelectric constants and hosts other than AlN, GaN and ZnO weren't checked against measurements.", "Against denser k-meshes, in three alloys, the semilocal permittivities, stiffnesses and e33 moved by 0.2% at most, and the shears' e by under 2%.", "In 8 polar cells VASP, along our DFT code's patterns of shifts, differed on average by 12.6% in the ions' part of ε33, 1.2% in e33 and 0.3% in C33.", "In 12 nitride alloys, the standard deviation between two or three quasi-random arrangements was 0 to 8% in e33, 1 to 12% in d33f and 0 to 5% in ε33."], "phases": {"wurtzite": {"static_permittivity_33": {"r²SCAN+rVV10": 13.6, "r²SCAN": 13.53, "PBEsol": 14.82, "LDA": 14.66, "HSE06": 13.7}, "static_permittivity_11": {"r²SCAN+rVV10": 9.11, "r²SCAN": 9.14, "PBEsol": 9.72, "LDA": 9.54, "HSE06": 9.02}, "optical_permittivity_33": {"r²SCAN+rVV10": 5.29, "r²SCAN": 5.26, "PBEsol": 5.85, "LDA": 5.79, "HSE06": 5.06}, "optical_permittivity_11": {"r²SCAN+rVV10": 4.97, "r²SCAN": 4.94, "PBEsol": 5.44, "LDA": 5.39, "HSE06": 4.76}, "e33_C_per_m2": {"r²SCAN+rVV10": 2.77, "r²SCAN": 2.65, "PBEsol": 2.94, "LDA": 3.1, "HSE06": 2.77}, "e31_C_per_m2": {"r²SCAN+rVV10": -0.73, "r²SCAN": -0.7, "PBEsol": -0.76, "LDA": -0.8, "HSE06": -0.71}, "e15_C_per_m2": {"r²SCAN+rVV10": -0.24, "r²SCAN": -0.23, "PBEsol": -0.24, "LDA": -0.25, "HSE06": -0.23}, "d33_pm_per_V": {"r²SCAN+rVV10": 30.0, "r²SCAN": 27.0, "PBEsol": 40.3, "LDA": 43.9, "HSE06": 30.1}, "d31_pm_per_V": {"r²SCAN+rVV10": -10.6, "r²SCAN": -9.5, "PBEsol": -14.1, "LDA": -15.3, "HSE06": -10.5}, "d15_pm_per_V": {"r²SCAN+rVV10": -2.5, "r²SCAN": -2.3, "PBEsol": -2.7, "LDA": -2.6, "HSE06": -2.3}, "d33f_pm_per_V": {"r²SCAN+rVV10": 15.35, "r²SCAN": 14.44, "PBEsol": 18.59, "LDA": 19.19, "HSE06": 15.6}, "e31f_C_per_m2": {"r²SCAN+rVV10": -2.64, "r²SCAN": -2.44, "PBEsol": -3.02, "LDA": -3.3, "HSE06": -2.62}, "thickness_coupling_kt2_percent": {"r²SCAN+rVV10": 26.1, "r²SCAN": 24.2, "PBEsol": 29.4, "LDA": 31.4, "HSE06": 26.3}, "C33_GPa": {"r²SCAN+rVV10": 180, "r²SCAN": 184, "PBEsol": 158, "LDA": 162, "HSE06": 178}, "C11_GPa": {"r²SCAN+rVV10": 280, "r²SCAN": 279, "PBEsol": 263, "LDA": 277, "HSE06": 279}, "C12_GPa": {"r²SCAN+rVV10": 141, "r²SCAN": 136, "PBEsol": 138, "LDA": 148, "HSE06": 139}, "C13_GPa": {"r²SCAN+rVV10": 124, "r²SCAN": 121, "PBEsol": 122, "LDA": 130, "HSE06": 123}, "C44_GPa": {"r²SCAN+rVV10": 97, "r²SCAN": 96, "PBEsol": 91, "LDA": 96, "HSE06": 98}, "sound_speed_along_c_km_per_s": {"r²SCAN+rVV10": 6.69, "r²SCAN": 6.69, "PBEsol": 6.43, "LDA": 6.5, "HSE06": 6.66}, "gap_eV": {"r²SCAN+rVV10": 2.35, "r²SCAN": 2.39, "PBEsol": 1.97, "LDA": 1.91, "HSE06": 3.17}, "lattice_constants_A": {"r²SCAN+rVV10": [3.314, 5.014], "r²SCAN": [3.317, 5.036], "PBEsol": [3.325, 4.994], "LDA": [3.3, 4.937], "HSE06": [3.32, 5.013]}, "what_explains_them_in_r²SCAN+rVV10": {"c_over_a": 1.513, "mean_u": 0.3988, "least_and_most_buckling_of_a_column_A": [0.34, 0.63], "volume_per_cation_site_A3": 23.84, "density_g_per_cm3": 5.446, "by_element": {"Al": {"coordination": 3.9, "bond_A": 1.907, "bader_charge_e": 2.49, "born_charge_11_33_e": [2.63, 2.78], "shift_against_N_pm_per_MV_per_cm": 0.29, "shift_against_N_pm_per_percent_of_strain": 1.17}, "Mg": {"coordination": 3.9, "bond_A": 2.079, "bader_charge_e": 1.7, "born_charge_11_33_e": [1.9, 2.07], "shift_against_N_pm_per_MV_per_cm": 0.39, "shift_against_N_pm_per_percent_of_strain": 1.68}, "Hf": {"coordination": 4.0, "bond_A": 2.049, "bader_charge_e": 2.32, "born_charge_11_33_e": [3.46, 4.06], "shift_against_N_pm_per_MV_per_cm": 0.47, "shift_against_N_pm_per_percent_of_strain": 2.21}, "N": {"coordination": 3.8, "bond_A": 1.97, "bader_charge_e": -2.25, "born_charge_11_33_e": [-2.66, -2.92]}}, "largest_shear_stress_that_the_held_shape_leaves_GPa": 0.7, "effective_polar_frequency_11_33_per_cm": [595, 457], "ions'_part_of_the_permittivity_33": {"linear": 8.31, "between fields of ±1 MV/cm": 8.3}, "with_the_ions_clamped": {"e33_C_per_m2": -0.43, "C33_GPa": 363}, "ions'_part_of_e33_C_per_m2": {"linear": 3.2, "between strains of ±0.5%": 3.19}}}}, "changes": {"from": "AlN with Mg on 25% of the cation sites and Hf on 25% of the cation sites, stress-free", "the wurtzite phase's static permittivity along c": {"r²SCAN+rVV10": -0.96, "r²SCAN": -0.75, "PBEsol": -1.24, "LDA": -1.6, "HSE06": -1.07, "methods_agree_on_the_sign": "yes"}, "the wurtzite phase's e33, in C/m²": {"r²SCAN+rVV10": -0.5, "r²SCAN": -0.47, "PBEsol": -0.57, "LDA": -0.63, "HSE06": -0.54, "methods_agree_on_the_sign": "yes"}, "the wurtzite phase's d33 with its plane clamped, in pm/V": {"r²SCAN+rVV10": -5.57, "r²SCAN": -5.03, "PBEsol": -7.6, "LDA": -7.71, "HSE06": -5.96, "methods_agree_on_the_sign": "yes"}, "the wurtzite phase's thickness coupling kt², in %": {"r²SCAN+rVV10": -8.6, "r²SCAN": -8.3, "PBEsol": -9.9, "LDA": -9.6, "HSE06": -9.0, "methods_agree_on_the_sign": "yes"}, "the wurtzite phase's C33, in GPa": {"r²SCAN+rVV10": 23, "r²SCAN": 24, "PBEsol": 24, "LDA": 24, "HSE06": 25, "methods_agree_on_the_sign": "yes"}}, "r²SCAN+rVV10_structure_of_the_wurtzite_phase": {"cell_A": [[9.942, 0.0, 0.0], [0.0, 11.48, 0.0], [0.0, 0.0, 10.027]], "fractional_positions": {"Al": "0.9989 0.9964 0.0070; 0.1668 0.2410 0.0103; 0.1775 0.4050 0.2610; 0.9984 0.9988 0.5002; 0.1707 0.2473 0.4955; 0.1705 0.9162 0.7591; 0.3245 0.0043 0.0097; 0.3366 0.1697 0.2501; 0.5007 0.2487 0.5096; 0.3359 0.1579 0.7536; 0.4953 0.4144 0.7492; 0.3313 0.4943 0.0064; 0.5052 0.9307 0.2509; 0.3384 0.5004 0.5011; 0.3331 0.6688 0.7559; 0.4985 0.9284 0.7523; 0.8363 0.2349 0.0031; 0.6671 0.0051 0.5026; 0.8257 0.2416 0.5055; 0.6610 0.1636 0.7465; 0.8299 0.4049 0.7566; 0.8413 0.7668 0.9982; 0.8316 0.9324 0.2557; 0.6700 0.6787 0.7578", "Mg": "0.0027 0.1615 0.2572; 0.1616 0.7566 0.9809; 0.1609 0.9240 0.2434; 0.0028 0.4976 0.5052; 0.1632 0.7511 0.5097; 0.9938 0.6724 0.7496; 0.4936 0.4088 0.2570; 0.4985 0.7545 0.5147; 0.6764 0.9991 0.0000; 0.6634 0.1582 0.2558; 0.8356 0.7597 0.5002; 0.8288 0.9132 0.7439", "Hf": "0.0002 0.1604 0.7352; 0.1792 0.4107 0.7348; 0.0073 0.4919 0.9817; 0.0019 0.6668 0.2421; 0.4983 0.2418 0.9944; 0.3316 0.0019 0.4892; 0.4911 0.7631 0.9754; 0.3317 0.6661 0.2488; 0.8352 0.4069 0.2465; 0.6643 0.5022 0.9814; 0.6644 0.6796 0.2411; 0.6682 0.5014 0.5138", "N": "0.9871 0.9993 0.1908; 0.1787 0.2512 0.1979; 0.9993 0.1712 0.4755; 0.1817 0.4090 0.4575; 0.0136 0.9929 0.6911; 0.1840 0.2382 0.6880; 0.0034 0.1699 0.9457; 0.1868 0.4019 0.9405; 0.0169 0.4822 0.1931; 0.1689 0.7511 0.1928; 0.9981 0.6614 0.4392; 0.1575 0.9246 0.4492; 0.9936 0.4818 0.7268; 0.1793 0.7543 0.7216; 0.9832 0.6616 0.9691; 0.1673 0.9342 0.9480; 0.3443 0.0109 0.2011; 0.4926 0.2445 0.1908; 0.3370 0.1792 0.4431; 0.4987 0.4120 0.4664; 0.3337 0.0009 0.6965; 0.4931 0.2507 0.7071; 0.3194 0.1612 0.9418; 0.4877 0.4183 0.9407; 0.3227 0.4927 0.1930; 0.4939 0.7684 0.1859; 0.3363 0.6553 0.4487; 0.5088 0.9216 0.4416; 0.3487 0.5089 0.6934; 0.5000 0.7545 0.7322; 0.3340 0.6492 0.9492; 0.4824 0.9356 0.9398; 0.6667 0.9898 0.2021; 0.8320 0.2459 0.1876; 0.6607 0.1706 0.4636; 0.8283 0.4025 0.4513; 0.6508 0.0080 0.6929; 0.8178 0.2514 0.6959; 0.6773 0.1727 0.9353; 0.8308 0.4003 0.9501; 0.6666 0.5033 0.1878; 0.8337 0.7660 0.1935; 0.6606 0.6628 0.4393; 0.8320 0.9365 0.4474; 0.6655 0.4986 0.7276; 0.8192 0.7417 0.6978; 0.6764 0.6795 0.9560; 0.8491 0.9167 0.9450"}}, "run_times": ["one phase's search with PET-MAD, and its r²SCAN+rVV10 relaxations in our DFT code, 2 runs (96 atoms): 125 to 271 s each on 8 vCPUs (AMD EPYC, Intel Xeon).", "r²SCAN+rVV10 relaxations and responses to fields and strains, for 1 phase, in our DFT code (96 atoms): 1,027 s on 16 vCPUs (AMD EPYC).", "the phases relaxed again in r²SCAN, in our DFT code, with steps from PET-MAD (96 atoms): 69 s on 8 vCPUs (AMD EPYC).", "r²SCAN relaxations and responses to fields and strains, for 1 phase, in our DFT code (96 atoms): 811 s on 16 vCPUs (AMD EPYC).", "the phases relaxed again in PBEsol, in our DFT code, with steps from PET-MAD (96 atoms): 137 s on 8 vCPUs (Intel Xeon).", "PBEsol relaxations and responses to fields and strains, for 1 phase, in our DFT code (96 atoms): 921 s on 16 vCPUs (Intel Xeon).", "the phases relaxed again in LDA, in our DFT code, with steps from PET-MAD (96 atoms): 125 s on 8 vCPUs (Intel Xeon).", "LDA relaxations and responses to fields and strains, for 1 phase, in our DFT code (96 atoms): 561 s on 16 vCPUs (AMD EPYC 9755).", "HSE06 relaxations and responses to fields and strains, for 1 phase, in our DFT code (96 atoms): 6,253 s on 16 vCPUs (AMD EPYC)."]}